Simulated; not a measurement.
{"formula": "NaInGeTe4", "space_group": "I-4", "property": "Bader charges", "method": {"name": "r²SCAN+rVV10, with Bader's analysis of the density", "program": "our DFT code", "known_error": "In our tests on over 100 crystals, our DFT code's and VASP's mean charges of an element differed by 0.01 e in the median, and by about 0.3 e at most, in perchlorates, where our DFT code's match a calculation with all the electrons."}, "notes": ["A Bader charge is not an oxidation state: in a salt it's usually smaller, and in an alloy it also counts how the atoms share the space.", "Our own script averages the atoms' charges, and gives any maximum of the density on a bond between two like atoms of a non-metal or metalloid to those atoms.", "The values leave out spin–orbit coupling.", "The remaining notes are on the crystal's structure and ground state.", "Without spin–orbit coupling, a narrow gap in r²SCAN+rVV10 of a compound of Sb, Te, Hg or Tl can be too wide as well as too narrow.", "With spin–orbit coupling a gap in r²SCAN+rVV10 is usually too narrow, so it needn't be nearer the real one than the gap without."], "values": {"mean_charges_e": {"Na": 0.84, "In": 0.79, "Ge": 0.45, "Te": -0.52}, "mean_basin_volumes_Å3": {"Na": 11.2, "In": 24.8, "Ge": 20.0, "Te": 47.0}}, "structure": {"cell": {"a": 6.88, "c": 10.303}, "sites": [["Na", "2a", 0, 0, 0], ["In", "2c", 0, 0.5, 0.25], ["Ge", "2b", 0, 0, 0.5], ["Te", "8g", 0.2032, 0.2329, 0.6427]], "relaxed_in": "r²SCAN+rVV10", "starting_structure": "a calculated one, made by putting other elements into a structure from the Materials Project or the Crystallography Open Database and relaxing it with the learned potential PET-OMat"}, "ground_state": {"method": "r²SCAN+rVV10", "program": "our DFT code", "energy_above_hull_meV_per_atom": 31, "magnetic_order": "none"}, "run_times": {"this_property": ["Our DFT code, r²SCAN+rVV10 single point with Bader charges (7 atoms, 200 k-points): 44 s on 4 vCPUs (Intel Xeon)."]}}